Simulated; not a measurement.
{"formula": "PdAuF6", "space_group": "P-1", "property": "electric field gradients and quadrupole couplings", "method": {"name": "r²SCAN", "program": "dft", "known_error": "These runs use the DFT code's usual PAW data, as the ground state did."}, "notes": ["The gradients are for atoms at rest. Vzz is the tensor's principal value of largest size. A coupling is the size of eQVzz/h, for the isotope's tabulated quadrupole moment Q (Stone, IAEA, INDC(NDS)-0833, 2021). A site's number counts its element's sites in the structure's order.", "Spin–orbit coupling is left out, which can move the gradients at and beside Au. In our tests it moved some heavy elements' by next to nothing, and Bi's in Bi₂Se₃ by over half.", "The gradients are those of the magnetic state, whose order, uneven filling of the orbitals or slight distortion can give a site a gradient or an asymmetry that the structure's symmetry forbids. Where it makes a site's atoms differ, the largest is given. An NQR line leaves out the hyperfine field of that order, which would split it.", "The remaining notes are on the crystal's structure and ground state.", "With spin–orbit coupling a gap in r²SCAN is usually too narrow, so it needn't be nearer the real one than the gap without.", "r²SCAN can choose the wrong magnetic order, or give one to a crystal that really has none."], "caution": "The crystal's structure or ground state is in some doubt; see the notes after the results.", "values": {"sites": {"Pd": {"Vzz_1e21_V_per_m2": null}, "Au": {"Vzz_1e21_V_per_m2": -30.2, "asymmetry": 0.18, "Vzz_axis": "at 87° to its shortest bond (to F)", "isotope": "197Au", "quadrupole_coupling_size_MHz": 399, "highest_NQR_line_MHz": 201}, "F1": {"Vzz_1e21_V_per_m2": 22.6, "asymmetry": 0.44}, "F2": {"Vzz_1e21_V_per_m2": 20.0, "asymmetry": 0.63}, "F3": {"Vzz_1e21_V_per_m2": 23.9, "asymmetry": 0.09}}}, "structure": {"cell": {"a": 4.916, "b": 5.009, "c": 5.384, "alpha": 92.28, "beta": 109.15, "gamma": 116.63}, "sites": [["Pd", "1a", 0, 0, 0], ["Au", "1g", 0, 0.5, 0.5], ["F", "2i", 0.1441, 0.7547, 0.2236], ["F", "2i", 0.1897, 0.9282, 0.757], ["F", "2i", 0.4044, 0.3558, 0.2225]], "relaxed_in": "r²SCAN", "starting_structure": "a calculated one from the Open Quantum Materials Database"}, "ground_state": {"method": "r²SCAN", "program": "dft", "energy_above_hull_meV_per_atom": 53, "magnetic_order": "antiferromagnetic", "kind_of_order_is_decided_in_this_method": false}, "notes_on_the_results": {"notes": ["In 10²¹ V/m², Vzz comes out as −8.88 (asymmetry 0.21) at Pd. That isn't given as a value, since it's what is left of large parts that cancel, on which our codes have disagreed.", "By Löwdin's projections in the DFT code, Au's d orbitals hold 9.13 electrons, and dxy + dx²−y² − (dxz + dyz)/2 − dz² is −0.60, with z along the axis of Vzz. These counts move charge from anions to cations, so they compare only between sites with like neighbours, and to about 0.03 electron. A positive imbalance makes Vzz more positive, but uneven p orbitals, which aren't counted, often outweigh it.", "The gradient at Au is less sure than the known error says. Those of linear gold(I) were 11 to 38% too small, and those of square-planar gold(III) up to 1.9 mm/s off, most of all where the measured one is near zero.", "The remaining notes are on the crystal's structure and ground state.", "The crystal's relaxation began in space group R-3 with 8 atoms in the primitive cell, and didn't keep that symmetry.", "Against the structure on which the magnetic orders were first compared, the lowest one's relaxation strains the crystal by up to 9.4% and shifts atoms by up to 0.27 Å.", "Without a U, the gap in r²SCAN of a compound with moments on an open d shell can be several times too narrow."]}, "run_times": {"this_property": ["r²SCAN single point with electric field gradients (16 atoms, 400 k-points, spin-polarised): 46 s on 16 vCPUs (Intel Xeon).", "r²SCAN single point (16 atoms, 400 k-points, spin-polarised): 65 s on 16 vCPUs (AMD EPYC).", "Together these used 30 vCPU-minutes."]}}